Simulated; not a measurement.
{"formula": "V3P6O20", "space_group": "C222_1", "property": "magnetic ground state among collinear orders", "method": {"name": "r²SCAN+U (U = 1 eV on V)", "program": "dft", "known_error": "On oxides and halides with a U in our tests, it told rightly whether a magnet has a net moment or is an antiferromagnet in 158 of 184, missed measured ordered moments by 0.3 μB on average, and gave an order to 10 of 11 that really have none. Its competing phases and elements may have used any of our builds. Put on one zero, their energies agreed within 0.13 meV per atom in nine of ten, but about one magnetic run in fifty ended in another state."}, "notes": ["The moments are spins alone, and a site's is that within a sphere whose radius is about 0.4 of its atom's shortest bond.", "A label such as V1 counts that element's sites, in the structure's order.", "In our tests on oxides, the gap in r²SCAN with a U missed measured ones by 0.5 eV on average, and was about as often too wide as too narrow."], "caution": "Some of these results are doubtful; see the notes after them.", "structure": {"cell": {"a": 10.121, "b": 13.21, "c": 12.222}, "sites": [["V", "4a", 0.1475, 0, 0], ["V", "4b", 0, 0.2896, 0.25], ["V", "4b", 0, 0.7554, 0.25], ["P", "8c", 0.0547, 0.202, 0.4857], ["P", "8c", 0.2307, 0.1319, 0.32], ["P", "8c", 0.2422, 0.0662, 0.7764], ["O", "8c", 0.0202, 0.288, 0.4078], ["O", "8c", 0.0394, 0.1131, 0.0266], ["O", "8c", 0.0778, 0.2362, 0.6007], ["O", "8c", 0.1264, 0.3529, 0.7984], ["O", "8c", 0.1311, 0.1387, 0.7933], ["O", "8c", 0.1319, 0.3884, 0.2312], ["O", "8c", 0.135, 0.1859, 0.2449], ["O", "8c", 0.1969, 0.1595, 0.443], ["O", "8c", 0.1967, 0.0145, 0.3156], ["O", "8c", 0.2326, 0.4943, 0.381]], "relaxed_in": "r²SCAN+U (U = 1 eV on V)", "starting_structure": "a calculated one from the Materials Project"}, "values": {"magnetic_order": "ferromagnetic", "kind_of_order_is_decided_in_this_method": true, "net_moment_μB_per_formula_unit": 5.0, "magnetisation_T": 0.14, "site_moments_μB": {"V1": 1.47, "V2": 0.86, "V3": 1.55}, "list_of_orders": [{"order": "parallel spins", "energy_meV_per_magnetic_atom": 0}, {"order": "spins opposed in half of the V1–V3 pairs at 4.69 Å, half of the V1–V2 pairs at 5.12 Å and none of the V2–V3 pairs at 6.14 Å", "energy_meV_per_magnetic_atom": 1.2}, {"order": "spins opposed in half of the V1–V3 pairs at 4.69 Å, half of the V1–V2 pairs at 5.12 Å and 1/3 of the V2–V3 pairs at 6.14 Å", "energy_meV_per_magnetic_atom": 1.3}, {"order": "spins opposed in all of the V1–V3 pairs at 4.69 Å, none of the V1–V2 pairs at 5.12 Å and all of the V2–V3 pairs at 6.14 Å", "energy_meV_per_magnetic_atom": 1.8}]}, "ground_state": {"method": "r²SCAN+U", "program": "dft", "energy_above_hull_meV_per_atom": 29}, "notes_on_the_results": {"notes": ["By their coarse meshes of k-points, the list's energies can be several meV off.", "This is the lowest state found from 30 collinear starts. The list's distances and energies, per V, are from rougher runs with fewer k-points, on the structure relaxed from parallel spins. With the full k-points, and relaxed only where that promised a gain, the best other state lies 1.2 meV per V higher. The list leaves out further states, from +1.9 up.", "The electrons with a U may settle in several states, and this is the lowest that a search found in this cell."]}}